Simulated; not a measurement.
{"formula": "Sc4ZrAg", "space_group": "P4/mmm", "property": "magnetic moments under pressure", "method": {"name": "r²SCAN, from cells of slightly less and more volume with the shape and atoms relaxed, at 0 K", "program": "dft", "known_error": "In our tests of r²SCAN on three strongly magnetic metals, the net moment's fall with pressure was within 12% of the measured one in two of them, but three times too small in YFe₂, and in 29 crystals whose d ln m/d ln V was 1 or more, another meta-GGA found no magnetic order in half, and typically differed by a factor of two in the rest."}, "notes": ["The remaining notes are on the crystal's structure and ground state.", "r²SCAN can give a metal moments that are too large, or that the real one lacks, and can choose the wrong order."], "caution": "Some of these results are doubtful; see the notes after them.", "values": {"log_moment_slope_with_log_volume": null, "hydrostatic_bulk_modulus_GPa": 68.3}, "structure": {"cell": {"a": 3.331, "c": 12.425}, "sites": [["Sc", "2g", 0, 0, 0.3566], ["Sc", "2h", 0.5, 0.5, 0.1739], ["Zr", "1a", 0, 0, 0], ["Ag", "1d", 0.5, 0.5, 0.5]], "relaxed_in": "r²SCAN", "starting_structure": "a calculated one from the Alexandria database"}, "ground_state": {"method": "r²SCAN", "program": "dft", "energy_above_hull_meV_per_atom": 59, "magnetic_order": "antiferromagnetic", "kind_of_order_is_decided_in_this_method": false}, "notes_on_the_results": {"notes": ["With 2% less and more volume (steps of 0.02 in ln V), and the shape and atoms relaxed, in the same magnetic order, the pressure changes by +1.41 and −1.33 GPa, which is a bulk modulus of 68.3 GPa. Each 1% of volume changes a by 0.32% and c by 0.35%.", "The integral of the spin density's size, which is 0.57 μB per atom, changes by −3.40% when squeezed and by +1.98% when stretched. Those make no single slope, as where the spin state changes. The squeezed side alone gives a d ln m/d ln V of 1.70 and the stretched side 0.99, and neither counts as a result.", "The remaining notes are on the crystal's structure and ground state.", "The magnetic order is undecided, since the lowest states are too close to rank with confidence."]}, "run_times": {"this_property": ["r²SCAN relaxation in a fixed cell, 7 runs (12 atoms, 324 k-points, spin-polarised): from 48 s (1 step) to 2.9 min (4 steps) on 16 vCPUs, summing to 9.7 min."]}}